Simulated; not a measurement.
{"formula": "Sc3Pt5", "space_group": "Cmmm", "property": "Bader charges", "method": {"name": "r²SCAN, with Bader's analysis of the density", "program": "our DFT code", "known_error": "In our tests on over 100 crystals, our DFT code's and VASP's mean charges of an element differed by 0.01 e in the median, and by about 0.3 e at most, in perchlorates, where our DFT code's match a calculation with all the electrons."}, "notes": ["Sites are numbered by element in the order of the structure's list, and are given only where an element's atoms differ by 0.05 e or more.", "A Bader charge is not an oxidation state: in a salt it's usually smaller, and in an alloy it also counts how the atoms share the space.", "Our own script averages the atoms' charges, and gives any maximum of the density on a bond between two like atoms of a non-metal or metalloid to those atoms.", "Electrons between the atoms, as in an electride, count as an atom's unless the density has a maximum there.", "The values leave out spin–orbit coupling."], "structure": {"cell": {"a": 7.526, "b": 8.286, "c": 4.286}, "sites": [["Sc", "2a", 0, 0, 0], ["Sc", "4j", 0, 0.2885, 0.5], ["Pt", "2b", 0.5, 0, 0], ["Pt", "4e", 0.25, 0.25, 0], ["Pt", "4h", 0.2157, 0, 0.5]], "relaxed_in": "r²SCAN", "starting_structure": "a calculated one from the Alexandria database"}, "values": {"mean_charges_e": {"Sc": 1.69, "Pt": -1.01}, "charges_of_unlike_sites_e": {"Pt1": -0.72, "Pt2": -1.03, "Pt3": -1.15}, "mean_basin_volumes_Å3": {"Sc": 9.5, "Pt": 21.0}}, "ground_state": {"method": "r²SCAN", "program": "our DFT code", "energy_above_hull_meV_per_atom": 30, "magnetic_order": "none"}, "run_times": {"this_property": ["Our DFT code, r²SCAN single point with Bader charges (8 atoms, 700 k-points): 30 s on 4 vCPUs (AMD EPYC)."]}}